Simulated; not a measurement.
{"formula": "ZnAl2Se4", "space_group": "Pm", "property": "Bader charges", "method": {"name": "r²SCAN+rVV10, with Bader's analysis of the density", "program": "our DFT code", "known_error": "In our tests on over 100 crystals, our DFT code's and VASP's mean charges of an element differed by 0.01 e in the median, and by about 0.3 e at most, in perchlorates, where our DFT code's match a calculation with all the electrons."}, "notes": ["Sites are numbered by element in the order of the structure's list, and are given only where an element's atoms differ by 0.05 e or more.", "A Bader charge is not an oxidation state: in a salt it's usually smaller, and in an alloy it also counts how the atoms share the space.", "Our own script averages the atoms' charges, and gives any maximum of the density on a bond between two like atoms of a non-metal or metalloid to those atoms.", "The remaining notes are on the crystal's structure and ground state.", "The gap in r²SCAN+rVV10 is typically 20 to 30% too narrow, by our tests."], "caution": "The crystal's structure or ground state is in some doubt; see the notes after the results.", "values": {"mean_charges_e": {"Zn": 0.82, "Al": 2.21, "Se": -1.31}, "charges_of_unlike_sites_e": {"Se1": -1.28, "Se2": -1.27, "Se3": -1.44, "Se4": -1.25}, "mean_basin_volumes_Å3": {"Zn": 14.4, "Al": 6.4, "Se": 35.0}}, "structure": {"cell": {"a": 6.404, "b": 3.826, "c": 6.822, "beta": 90.28}, "sites": [["Zn", "1a", 0, 0, 0], ["Al", "1b", 0.0102, 0.5, 0.4813], ["Al", "1b", 0.4619, 0.5, 0.8029], ["Se", "1a", 0.3794, 0, 0.0054], ["Se", "1a", 0.8464, 0, 0.3257], ["Se", "1b", 0.3711, 0.5, 0.4766], ["Se", "1b", 0.854, 0.5, 0.8124]], "relaxed_in": "r²SCAN+rVV10", "starting_structure": "a calculated one from the Materials Project"}, "ground_state": {"method": "r²SCAN+rVV10", "program": "our DFT code", "energy_above_hull_meV_per_atom": 53, "magnetic_order": "none"}, "notes_on_the_results": {"notes": ["The remaining notes are on the crystal's structure and ground state.", "The crystal lies 53 meV per atom above another structure of this formula, a measured one (COD 1537366) in space group I-4."]}, "run_times": {"this_property": ["Our DFT code, r²SCAN+rVV10 single point with Bader charges (7 atoms, 216 k-points): 48 s on 4 vCPUs (Intel Xeon)."]}}